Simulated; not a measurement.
{"formula": "BaYZn2Ge2", "space_group": "P-3m1", "property": "optical response and colour of a metal", "method": {"name": "r²SCAN", "program": "dft", "known_error": "In our tests on 21 metals, its reflectance near 633 nm missed the measured one by 4 percentage points in the median, but by 19 to 28 in copper, TiN and AuAl₂, and in an earlier test by 38 in VN."}, "notes": ["The spectrum is that of independent particles, without local fields or spin–orbit coupling. The free electrons' damping isn't calculated, but taken as 0.1 eV. The transitions between bands are smeared by 0.1 eV, and their lifetimes, which would smooth peaks and dips, are left out.", "A reflectance is a flat surface's at normal incidence, and the colour is that of its mirror reflection in daylight. They and ε are means over polarisations. The film is free-standing and has that mean ε, and the sunlight is AM1.5G. The sphere is far smaller than the wavelength, and a value for a range is a mean over photon energy. The dip is the lowest clear local minimum from 390 to 750 nm, and its place is only rough.", "The lowest plasmon is taken as the first energy at which ε₁ rises through zero with an ε₂ under 2, or under 5 if that zero is sharp. The strongest peak of energy loss can lie far higher. Over 8 eV ε₁ often grazes zero, so the plasmon can be many eV wide, and another zero could have counted. Its energy hasn't been tested against measurement."], "structure": {"cell": {"a": 4.252, "c": 9.051}, "sites": [["Ba", "1a", 0, 0, 0], ["Y", "1b", 0, 0, 0.5], ["Zn", "2d", "1/3", "2/3", 0.2876], ["Ge", "2d", "1/3", "2/3", 0.7189]], "relaxed_in": "r²SCAN", "starting_structure": "a calculated one from the Alexandria database"}, "values": {"unscreened_plasma_energy_of_free_electrons_eV": 3.12, "least_unscreened_plasma_energy_over_polarisations_eV": 1.78, "polarisation_of_plasmon_and_onset": "across c", "lowest_plasmon_eV": 12.16, "interband_onset_eV": null, "reflectance_percent": {"450 nm": 38, "550 nm": 46, "633 nm": 49, "650 nm": 50}, "permittivity_at_633_nm": {"ε1": 2.2, "ε2": 18}, "dip_in_reflectance": {"wavelength_nm": 420, "reflectance_percent": 36}, "interband_ε2": {"0.5 eV": 5.9, "0.75 eV": 3.1, "1 eV": 4.5, "1.25 eV": 12, "1.5 eV": 26, "2 eV": 17, "3 eV": 10, "5 eV": 8.9}, "colour_CIELAB": {"L*": 73, "a*": 2, "b*": 9, "C*": 9}, "sunlight_absorbed_by_an_opaque_piece_percent": 54, "daylight_through_a_10_nm_film_percent": 32, "width_of_hyperbolic_range_eV": 0.18, "absorption_of_a_small_sphere_in_water_um2_per_um3": {"400 to 700 nm": 16, "700 to 1350 nm": 3.5}, "mean_interband_ε2_from_800_to_2500_nm": 9.4}, "ground_state": {"method": "r²SCAN", "program": "dft", "energy_above_hull_meV_per_atom": 27, "magnetic_order": "none"}, "notes_on_the_results": {"notes": ["The free electrons' plasma energy is 3.12 eV (3.6 across c and 1.8 along c). The plasmon is given for light polarised across c, where the crystal conducts best. That polarisation's ε₁ first rises through zero at 0.84 eV, but with an ε₂ of 5.7 that is too damped to count as a plasmon. The lowest zero that is sharp, or has little loss, is the plasmon at 12.16 eV.", "Up to 8 eV, the mean ε₂ of the transitions between bands has local peaks of 27 at 1.6 eV and 13 at 3.5 eV. For light polarised across c, the ε₂ of the transitions between bands is already over 1 at 0.3 eV, the lowest energy that is looked at, so no onset is given. A clear window, in which it stays under 1 just above the plasmon, is looked for only where the plasmon lies under 5 eV.", "At 633 nm, by axis, ε is 1.8 + 22i across c and 2.9 + 11i along c. Depending on the polarisation, it reflects 54% across c and 39% along c, a contrast of 14 points by the unrounded values.", "Between 0.5 and 5 eV, a small sphere of it in water absorbs with its most prominent peak at 0.80 eV, where its cross-section for each volume is 9.0 μm² per μm³ and ε is −2.3 + 6.2i for the polarisation that absorbs most. By 5 eV that cross-section has risen further, to 56. The sphere's plasmon needs ε₁ near −3.5 and a small ε₂.", "From 0.54 eV to 0.72 eV the crystal is hyperbolic: ε₁ is negative for one polarisation and positive for another, and in both larger in size than ε₂. The loss matters least at 0.58 eV, where ε is −24 + 12i across c and 6.2 + 2.9i along c. Its lower end is set by the positive ε₁, and just beyond it ε is 3.3 + 3.8i along c. Its upper end is set by the negative ε₁, and just beyond it ε is −7.4 + 7.5i across c."]}, "run_times": {"this_property": ["r²SCAN single point with independent-particle optics (6 atoms, 500 k-points, 89 bands, k·p interpolation between the k-points): 59 s on 4 vCPUs (Intel Xeon)."]}}